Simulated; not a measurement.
{"material": "amorphous InTaO₄ on GaN", "family": "amorphous insulators on GaN and silicon carbide", "design": {"channel": "GaN", "host": "In", "guest": "Ta", "share": 0.5, "nitrogen": 0}, "what": "one cell of amorphous InTaO₄", "formula": "In18Ta18O72", "method": "Quenched from the melt with the learned potential PET-MAD, which also gave the vibrations, and relaxed with its cell in r²SCAN (our DFT code). The gap with vibrations is from one snapshot, so its difference from the gap at rest is noisy. A gap is at Γ. It passes over one filled level for every 20 anions, and up to as many empty ones that are spread over fewer than ten atoms. The optical permittivity is from r²SCAN in VASP.", "check_against_measurements": {"summary": "Barriers for holes were compared with 18 photoemission values from three groups, mostly of simple oxides on GaN. A change of insulator within one group's values was 0.63 eV off, against 1.03 eV for predicting no change, but among the metal oxides alone it was hardly better than predicting no change. Barriers for electrons failed the same check (1.6 eV off, no better than no change), and oxynitrides, the interface's own dipole and the other properties are unchecked.", "properties": {"barrier for holes": {"bar": "missed, with an error in a change of 0.63 eV, where 0.5 was allowed and predicting no change gives 1.03", "least_change_taken_as_resolved": "0.65 eV"}}, "failed": {"barrier for electrons": "an error in a change of 1.63 eV, against a bar of 0.50 and 1.60 for predicting no change"}}, "known_limit": "Against 12 measured cases on GaN and SiC, ten of this method's conduction edges were within about 0.8 eV, as often high as low. MgO's was about 3 eV too low, and that of an oxide of Al and Ti 1.5 eV too high. So a change in the barrier for electrons between insulators was no better than predicting none.", "caveats": ["By our own rule, a cell is partly crystallised if its cations' strongest Bragg peak is over half a perfect crystal's. Glassy ones have 0.15 to 0.4 of it, and some lie between.", "The hybrid's gaps of these glasses can miss those of real films by about 2 eV either way. Silica's is 9.9 eV against a measured 8.9 (Afanas'ev and Stesmans, 2000), and MgO's barriers on GaN are 2.3 eV for holes and 0.1 for electrons, against a measured 1.2 and 2.8 (Supardan and colleagues, 2019)."], "quench_ps": 14.7, "partly_crystallised": false, "density_g_cm3": 7.073, "optical_permittivity_zz": 4.034, "gap_ev": {"r2scan": 3.303, "hse06": 4.324, "dielectric_dependent_pbe0": 5.049, "dielectric_dependent_pbe0_with_vibrations": 4.745}, "cations": {"In": {"anions_around": 5.389, "median_bond_angstrom": 2.152}, "Ta": {"anions_around": 5.722, "median_bond_angstrom": 1.975}}, "largest_force_left_ev_angstrom": 0.034, "structure_from_learned_potential": {"lattice_angstrom": [[11.493, 0.0, 0.0], [0.0, 11.493, 0.0], [0.0, 0.0, 11.493]], "sites_fractional": [["O", 0.8, 0.7105, 0.4527], ["In", 0.986, 0.9001, 0.2772], ["O", 0.038, 0.4442, 0.4451], ["O", 0.9966, 0.2855, 0.2514], ["Ta", 0.7697, 0.4338, 0.138], ["In", 0.5326, 0.0885, 0.5227], ["O", 0.8925, 0.5983, 0.6201], ["O", 0.5631, 0.1684, 0.0414], ["In", 0.2911, 0.2709, 0.9898], ["O", 0.2945, 0.3011, 0.6828], ["O", 0.9772, 0.7918, 0.7194], ["O", 0.5173, 0.5482, 0.3893], ["Ta", 0.1423, 0.2086, 0.7335], ["O", 0.5681, 0.6308, 0.9453], ["O", 0.5295, 0.2695, 0.5945], ["O", 0.7869, 0.8635, 0.6097], ["In", 0.4727, 0.7285, 0.2469], ["In", 0.7177, 0.2692, 0.6638], ["O", 0.4513, 0.254, 0.8633], ["O", 0.6058, 0.8221, 0.1246], ["O", 0.7285, 0.066, 0.199], ["O", 0.0244, 0.068, 0.2263], ["O", 0.6968, 0.1044, 0.5925], ["O", 0.0481, 0.9905, 0.8803], ["O", 0.2256, 0.0407, 0.3061], ["In", 0.3461, 0.9902, 0.1808], ["Ta", 0.149, 0.1938, 0.2597], ["O", 0.5721, 0.2042, 0.3946], ["O", 0.4666, 0.467, 0.5909], ["O", 0.2319, 0.1505, 0.8676], ["O", 0.0665, 0.636, 0.8892], ["O", 0.0648, 0.6957, 0.4955], ["O", 0.3242, 0.81, 0.197], ["Ta", 0.6149, 0.2593, 0.9202], ["Ta", 0.429, 0.5583, 0.9781], ["Ta", 0.6776, 0.9176, 0.2456], ["O", 0.3535, 0.9509, 0.7792], ["O", 0.7501, 0.2918, 0.2174], ["O", 0.1659, 0.8199, 0.8318], ["O", 0.8616, 0.4819, 0.2876], ["Ta", 0.9798, 0.4667, 0.6645], ["O", 0.8963, 0.0659, 0.681], ["In", 0.7104, 0.5802, 0.3642], ["O", 0.1416, 0.0732, 0.6522], ["O", 0.2278, 0.5929, 0.2784], ["O", 0.3858, 0.7358, 0.4189], ["O", 0.7129, 0.9573, 0.4149], ["O", 0.6929, 0.4126, 0.4439], ["Ta", 0.0318, 0.4922, 0.9571], ["In", 0.7074, 0.7114, 0.0269], ["O", 0.0061, 0.2074, 0.8183], ["Ta", 0.2262, 0.9711, 0.873], ["Ta", 0.4433, 0.3593, 0.7264], ["In", 0.2233, 0.6551, 0.7829], ["O", 0.6998, 0.5817, 0.169], ["O", 0.9016, 0.4274, 0.0489], ["Ta", 0.6645, 0.813, 0.5106], ["Ta", 0.9843, 0.8097, 0.8994], ["O", 0.4388, 0.5888, 0.1457], ["In", 0.2006, 0.0427, 0.4829], ["O", 0.0563, 0.8201, 0.047], ["O", 0.937, 0.4505, 0.8179], ["Ta", 0.8408, 0.033, 0.5339], ["Ta", 0.4315, 0.6191, 0.5344], ["O", 0.9539, 0.9136, 0.4664], ["O", 0.297, 0.6541, 0.9618], ["O", 0.1521, 0.3888, 0.9383], ["Ta", 0.2059, 0.7139, 0.4101], ["In", 0.8796, 0.3399, 0.4152], ["O", 0.2001, 0.3568, 0.2279], ["O", 0.5145, 0.0052, 0.2481], ["In", 0.3586, 0.4484, 0.238], ["O", 0.8583, 0.3553, 0.6017], ["O", 0.3895, 0.4066, 0.0461], ["O", 0.8817, 0.142, 0.0055], ["Ta", 0.5278, 0.3653, 0.4347], ["In", 0.2051, 0.3892, 0.508], ["O", 0.6671, 0.3844, 0.0127], ["In", 0.3669, 0.8835, 0.6174], ["In", 0.5836, 0.1866, 0.2175], ["In", 0.8788, 0.1622, 0.1795], ["O", 0.6174, 0.7726, 0.3448], ["O", 0.1279, 0.5362, 0.6855], ["O", 0.3634, 0.7031, 0.6678], ["O", 0.2697, 0.1671, 0.1364], ["In", 0.1871, 0.7146, 0.1186], ["O", 0.0718, 0.5633, 0.1072], ["O", 0.5201, 0.3602, 0.2595], ["Ta", 0.9297, 0.7536, 0.5716], ["O", 0.0816, 0.3248, 0.6313], ["O", 0.1614, 0.2165, 0.4224], ["O", 0.8252, 0.8548, 0.2165], ["O", 0.5852, 0.6816, 0.571], ["In", 0.0601, 0.4767, 0.2654], ["O", 0.3976, 0.4892, 0.8201], ["O", 0.3645, 0.0544, 0.5478], ["O", 0.8779, 0.1569, 0.4367], ["O", 0.8629, 0.7015, 0.9515], ["O", 0.5408, 0.9069, 0.567], ["O", 0.267, 0.5717, 0.4988], ["O", 0.732, 0.1766, 0.835], ["Ta", 0.8992, 0.0766, 0.8612], ["O", 0.8503, 0.9204, 0.8921], ["O", 0.359, 0.3647, 0.4164], ["O", 0.6127, 0.3681, 0.7773], ["O", 0.2885, 0.9564, 0.0149], ["O", 0.1098, 0.7774, 0.2864], ["O", 0.2223, 0.8589, 0.5011]]}, "structure_after_r2scan": {"lattice_angstrom": [[11.235, -0.061, 0.211], [-0.061, 11.742, -0.203], [0.211, -0.203, 11.534]], "sites_fractional": [["O", 0.7974, 0.696, 0.4637], ["In", 0.0249, 0.9168, 0.2417], ["O", 0.0342, 0.443, 0.4476], ["O", 0.9956, 0.2862, 0.2561], ["Ta", 0.7685, 0.4305, 0.1377], ["In", 0.523, 0.0869, 0.5137], ["O", 0.8718, 0.5843, 0.6473], ["O", 0.5598, 0.1686, 0.0396], ["In", 0.2988, 0.2692, 0.9979], ["O", 0.2994, 0.2994, 0.6957], ["O", 0.9738, 0.7793, 0.736], ["O", 0.5142, 0.5447, 0.3904], ["Ta", 0.1485, 0.2097, 0.7396], ["O", 0.5744, 0.6261, 0.9438], ["O", 0.5255, 0.2709, 0.5918], ["O", 0.8026, 0.8618, 0.5984], ["In", 0.4716, 0.7397, 0.2491], ["In", 0.7177, 0.2544, 0.6583], ["O", 0.4506, 0.2604, 0.8673], ["O", 0.6118, 0.8226, 0.1313], ["O", 0.7316, 0.0692, 0.2026], ["O", 0.0322, 0.0845, 0.1827], ["O", 0.6886, 0.0964, 0.5849], ["O", 0.0479, 0.9936, 0.8827], ["O", 0.1982, 0.0217, 0.2911], ["In", 0.3494, 0.9897, 0.1804], ["Ta", 0.1491, 0.1947, 0.2555], ["O", 0.569, 0.2059, 0.3931], ["O", 0.4649, 0.4696, 0.5944], ["O", 0.2284, 0.1518, 0.8755], ["O", 0.0732, 0.6341, 0.9006], ["O", 0.0472, 0.6869, 0.5021], ["O", 0.3259, 0.8137, 0.1879], ["Ta", 0.6156, 0.2554, 0.9195], ["Ta", 0.4302, 0.5594, 0.9829], ["Ta", 0.6932, 0.92, 0.2457], ["O", 0.3499, 0.9618, 0.7644], ["O", 0.7477, 0.2933, 0.2144], ["O", 0.1684, 0.8224, 0.8423], ["O", 0.8608, 0.4813, 0.2869], ["Ta", 0.9752, 0.4576, 0.6768], ["O", 0.8933, 0.0666, 0.6749], ["In", 0.7071, 0.5783, 0.3634], ["O", 0.1488, 0.0801, 0.6523], ["O", 0.2267, 0.5871, 0.2836], ["O", 0.3796, 0.732, 0.4194], ["O", 0.728, 0.9529, 0.4136], ["O", 0.6912, 0.416, 0.4456], ["Ta", 0.0413, 0.49, 0.9609], ["In", 0.7069, 0.7044, 0.0335], ["O", 0.0021, 0.2047, 0.8207], ["Ta", 0.2297, 0.9764, 0.8747], ["Ta", 0.4493, 0.3645, 0.7299], ["In", 0.2243, 0.6575, 0.7878], ["O", 0.7019, 0.5786, 0.1697], ["O", 0.9099, 0.4211, 0.0539], ["Ta", 0.6662, 0.8154, 0.5084], ["Ta", 0.9865, 0.8186, 0.9078], ["O", 0.4424, 0.5947, 0.15], ["In", 0.1717, 0.0277, 0.4741], ["O", 0.0627, 0.8326, 0.0608], ["O", 0.9362, 0.4436, 0.8308], ["Ta", 0.8488, 0.0383, 0.5208], ["Ta", 0.4257, 0.6153, 0.5332], ["O", 0.987, 0.9689, 0.4385], ["O", 0.3003, 0.6565, 0.9671], ["O", 0.1615, 0.3861, 0.9368], ["Ta", 0.195, 0.7071, 0.4144], ["In", 0.8735, 0.3453, 0.4153], ["O", 0.2028, 0.3549, 0.2225], ["O", 0.5162, 0.0052, 0.2541], ["In", 0.3652, 0.4515, 0.241], ["O", 0.8548, 0.355, 0.6049], ["O", 0.3923, 0.4121, 0.0499], ["O", 0.8545, 0.1491, 0.9939], ["Ta", 0.5268, 0.3629, 0.4379], ["In", 0.197, 0.3861, 0.5059], ["O", 0.6712, 0.3809, 0.0098], ["In", 0.3586, 0.8825, 0.6044], ["In", 0.5793, 0.182, 0.216], ["In", 0.8784, 0.1708, 0.1655], ["O", 0.6241, 0.7762, 0.3452], ["O", 0.1204, 0.5377, 0.6906], ["O", 0.358, 0.7081, 0.6664], ["O", 0.29, 0.1688, 0.1472], ["In", 0.1876, 0.7115, 0.1203], ["O", 0.0762, 0.5611, 0.111], ["O", 0.5233, 0.3579, 0.2611], ["Ta", 0.915, 0.7263, 0.5949], ["O", 0.0834, 0.3227, 0.639], ["O", 0.1629, 0.2082, 0.4159], ["O", 0.8447, 0.8698, 0.2126], ["O", 0.5782, 0.6895, 0.566], ["In", 0.061, 0.4734, 0.2656], ["O", 0.3996, 0.4935, 0.8235], ["O", 0.3528, 0.036, 0.5123], ["O", 0.866, 0.1709, 0.4404], ["O", 0.8692, 0.7114, 0.9621], ["O", 0.5408, 0.9099, 0.5654], ["O", 0.2597, 0.5705, 0.5024], ["O", 0.7251, 0.1669, 0.8233], ["Ta", 0.8925, 0.0766, 0.8534], ["O", 0.8503, 0.9221, 0.8951], ["O", 0.3556, 0.3669, 0.4175], ["O", 0.6185, 0.3621, 0.7767], ["O", 0.3041, 0.968, 0.0089], ["O", 0.1067, 0.769, 0.2924], ["O", 0.2062, 0.8488, 0.5058]]}, "run_times": ["r²SCAN and HSE06 on the channel's crystal in our DFT code (4 atoms): 11 s on 16 vCPUs (Intel Xeon).", "melt, quench and vibrations of the glass with PET-MAD, 6 runs (108 atoms): 1,815 to 2,124 s each on 4 vCPUs (AMD EPYC).", "r²SCAN relaxation of the glass in our DFT code, 6 runs (108 atoms): 241 to 476 s each on 16 vCPUs (AMD EPYC).", "levels of the glass in our DFT code, once with HSE06 and twice with dielectric-dependent PBE0, 6 runs (108 atoms): 308 to 527 s each on 16 vCPUs (AMD EPYC, Intel Xeon).", "melt and quench of the insulator on the channel with PET-MAD, 10 runs (285 atoms): 1,039 to 3,995 s each on 16 vCPUs (AMD EPYC).", "r²SCAN relaxation of the stack in our DFT code, 10 runs (375 atoms): 354 to 911 s each on 16 vCPUs (AMD EPYC, Intel Xeon)."]}